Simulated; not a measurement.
{"formula": "Pd4Ag", "space_group": "R-3m", "property": "relaxed structure and formation energy", "method": {"name": "r²SCAN", "program": "dft", "known_error": "On alloys and other crystals with few anions or none in our tests, it missed measured formation enthalpies by 0.05 eV per atom and volumes by 1.5% on average. Its competing phases and elements may have used any of our builds. Put on one zero, their energies agreed within 0.13 meV per atom in nine of ten, but about one magnetic run in fifty ended in another state."}, "notes": ["A learned potential took the relaxation's first steps, and DFT finished it. No distortion of lower symmetry was looked for, except any that an order of spins or orbitals brings, so the crystal may be unstable against one.", "The hull is built from a list of measured and predicted phases of these elements, in the same method. Most of those were relaxed by a learned potential and then loosely by DFT, which in a few left the potential's cell as it was.", "In our tests the cohesive energies of 22 transition metals missed by 0.4 eV per atom on average, and a compound carries its elements' errors in proportion.", "The states at the Fermi level are averaged over about 0.1 eV.", "A label such as Pd1 counts that element's sites, in the structure's order.", "The formation energy is relative to fcc Pd (ferromagnetic in r²SCAN, unlike the real metal; the moments lower that metal by about 10 meV per Pd atom) and fcc Ag.", "Our list of phases has no other structure of this formula, so none was compared."], "caution": "Some of these results are doubtful; see the notes after them.", "values": {"formation_energy_eV_per_atom": -0.017, "energy_above_hull_meV_per_atom": 14, "cohesive_energy_eV_per_atom": 3.87, "band_gap_eV": 0.0, "states_at_fermi_level_per_eV_per_atom": 1.16, "unenhanced_sommerfeld_coefficient_mJ_per_K2_per_mol_of_atoms": 2.74, "density_g_per_cm3": 11.54, "volume_Å3_per_atom": 15.36, "magnetic_order": "ferromagnetic", "kind_of_order_is_decided_in_this_method": false, "net_moment_μB_per_formula_unit": 1.25, "dimensions_of_bonding": 3, "is_polar": false, "nearest_neighbours_Å": {"Pd–Pd": 2.76, "Ag–Ag": 2.78}, "neighbours": {"Pd1": "12 Pd (3 at 2.76, 3 at 2.77 and 6 at 2.78 Å) [cuboctahedron]", "Pd2": "9 Pd (3 at 2.77 and 6 at 2.78 Å) and 3 Ag at 2.83 Å [cuboctahedron]", "Ag": "6 Ag at 2.78 Å and 6 Pd at 2.83 Å [cuboctahedron]"}, "lowest_mixture_of_other_formulas": [{"formula": "Pd", "share_of_atoms": 0.6}, {"formula": "PdAg", "space_group": "R-3m", "share_of_atoms": 0.4, "formation_energy_eV_per_atom": -0.076, "structure_is_from": "the Materials Project"}], "energy_above_that_mixture_meV_per_atom": 14}, "structure": {"cell": {"a": 2.785, "c": 34.309}, "sites": [["Pd", "6c", 0, 0, 0.1994], ["Pd", "6c", 0, 0, 0.4014], ["Ag", "3a", 0, 0, 0]], "relaxed_in": "r²SCAN", "before_relaxation": {"source": "a guess, made by putting other elements into another crystal's structure, and relaxing or resizing it with learned potentials", "space_group": "R-3m", "cell": {"a": 2.779, "c": 34.408}, "sites": [["Pd", "6c", 0, 0, 0.1992], ["Pd", "6c", 0, 0, 0.4017], ["Ag", "3a", 0, 0, 0]]}}, "notes_on_the_results": {"notes": ["The relaxed crystal is itself among the listed phases, one built by analogy with a form of Pt₄Ag.", "The magnetic order is undecided, since the lowest states are too close to rank with confidence. DFT often gives a metal weak moments that the real one lacks, so this one's may not be real."]}, "run_times": {"relaxation_and_ground_state": ["The learned potential PET-MAD, first guess at the structure, which DFT may not use (5 atoms): 10 s on 4 vCPUs (AMD EPYC).", "r²SCAN single point, 13 runs: from 6 s (5 atoms, 128 k-points, spin-polarised) to 59 s (5 atoms, 1,568 k-points, spin-polarised) on 4 vCPUs (Intel Xeon), summing to 3.8 min.", "r²SCAN single point (10 atoms, 784 k-points, spin-polarised): 31 s on 16 vCPUs (Intel Xeon).", "r²SCAN relaxation, 4 runs (spin-polarised, 4 steps): from 11 s (5 atoms, 675 k-points) to 24 s (10 atoms, 784 k-points) on 16 vCPUs (Intel Xeon), summing to 63 s.", "r²SCAN single point, 2 runs (spin-polarised, light settings): 41 s (5 atoms, 400 k-points) and 2.1 min (10 atoms, 256 k-points) on 4 vCPUs (Intel Xeon).", "r²SCAN single point, 8 runs (10 atoms, spin-polarised, light settings): from 20 s to 38 s (both of those: 200 k-points) on 16 vCPUs (Intel Xeon), summing to 4.0 min.", "r²SCAN single point with band energies (5 atoms, 1,568 k-points, bands at 315 k-points, spin-polarised): 21 s on 16 vCPUs (Intel Xeon).", "Together these used 2.0 vCPU-hours."]}}